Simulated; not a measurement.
{"formula": "Li3CuO3", "space_group": "P4_2/mnm", "property": "phonon spectrum", "method": {"name": "harmonic phonons by finite displacements in r²SCAN", "program": "The DFT code for the forces and phonopy 4.13 for the interpolation, with our own scripts for the force constants and sums", "known_error": "In our tests of r²SCAN on insulators without moments, the highest optical frequency at Γ, without any longitudinal shift, was typically 1.3% from the measured one (91 crystals) and the entropy at 298 K 1.2% (62), with nine in ten within about 6 and 4%, but one soft polar mode was 30% too low."}, "notes": ["The force constants are from frozen waves at 6 distinct wavevectors, on a superlattice that is at least 7 Å across.", "The LO–TO splitting is from Born charges and ε∞ found by perturbation theory with r²SCAN.", "The optical frequencies at Γ are without the shift of the longitudinal modes.", "On a superlattice under 10 Å across the displacements may be off by 5% or more, since it has few of the long waves on which they rest.", "The sums over the modes are given whether or not the crystal survives to each temperature, and leave out anharmonicity and thermal expansion.", "An instability between the calculated wavevectors could be missed, as could a weak one to a uniform strain.", "The Debye temperature is that of a Debye spectrum with the same mean frequency, and can lie far from the usual one, which rests on the sound waves.", "The dispersion's lines are in the reciprocal axes of the conventional cell, and run from Γ up to the wave that doubles the primitive cell. A point with * is interpolated, which is least sure for the lowest branches, and can make a real mode imaginary. At ζ = 0 the longitudinal modes have their shift for that direction. On a superlattice under 10 Å across, a low mode with * can be off by half or more, as one was in our test of HfVGe.", "The remaining notes are on the crystal's structure and ground state.", "In our tests on oxides and fluorides of Cu or Ag that is beyond divalent, the gap in r²SCAN was typically 45 to 65% narrower than HSE06's, which may itself be too wide."], "values": {"has_imaginary_modes": false, "highest_frequency_cm-1": 703, "optical_frequencies_at_gamma_cm-1": [124, 124, 125, 126, 126, 127, 146, 148, 157, 157, 162, 196, 211, 211, 211, 223, 223, 227, 227, 233, 233, 265, 272, 284, 292, 298, 304, 304, 306, 306, 360, 362, 373, 404, 415, 415, 435, 446, 448, 453, 453, 465, 469, 469, 489, 511, 513, 514, 514, 523, 525, 525, 533, 551, 551, 561, 561, 567, 568, 574, 578, 578, 578, 578, 585, 594, 595, 595, 596, 596, 596, 610, 614, 630, 630, 647, 655, 655, 657, 665, 671], "highest_longitudinal_frequency_at_gamma_cm-1": 703, "frequencies_at_zone_boundary_cm-1": {"X": [63, 63, 85, 85, 109, 109, 126, 126, 143, 143, 155, 155, 163, 163, 198, 198, 214, 214, 237, 237, 244, 244, 257, 257, 264, 264, 280, 280, 288, 288, 335, 335, 348, 348, 350, 350, 379, 379, 432, 432, 443, 443, 455, 455, 480, 480, 493, 493, 500, 500, 523, 523, 529, 529, 530, 530, 556, 556, 563, 563, 572, 572, 573, 573, 580, 580, 584, 584, 591, 591, 591, 591, 605, 605, 607, 607, 620, 620, 656, 656, 672, 672, 693, 693], "M": [75, 75, 88, 88, 91, 91, 96, 96, 142, 142, 193, 193, 200, 200, 200, 200, 215, 215, 219, 219, 237, 237, 246, 246, 265, 265, 293, 293, 313, 313, 331, 331, 336, 336, 351, 351, 389, 389, 393, 393, 446, 446, 466, 466, 494, 494, 501, 501, 506, 506, 524, 524, 528, 528, 534, 534, 551, 551, 562, 562, 569, 569, 576, 576, 578, 578, 578, 578, 596, 596, 596, 596, 603, 603, 615, 615, 619, 619, 622, 622, 694, 694, 695, 695], "R": [93, 93, 108, 108, 145, 145, 158, 158, 174, 174, 197, 197, 197, 197, 240, 240, 248, 248, 259, 259, 292, 292, 318, 318, 323, 323, 336, 336, 350, 350, 358, 358, 388, 388, 404, 404, 410, 410, 414, 414, 416, 416, 426, 426, 465, 465, 468, 468, 500, 500, 521, 521, 536, 536, 541, 541, 545, 545, 549, 549, 560, 560, 562, 562, 571, 571, 576, 576, 582, 582, 585, 585, 590, 590, 616, 616, 625, 625, 626, 626, 649, 649, 650, 650], "Z": [99, 99, 105, 105, 137, 137, 144, 144, 169, 169, 194, 194, 205, 205, 211, 211, 266, 266, 276, 276, 286, 286, 312, 312, 328, 328, 337, 337, 355, 355, 355, 355, 384, 384, 409, 409, 412, 412, 414, 414, 414, 414, 417, 417, 461, 461, 474, 474, 502, 502, 518, 518, 539, 539, 540, 540, 543, 543, 549, 549, 555, 555, 562, 562, 575, 575, 577, 577, 581, 581, 586, 586, 590, 590, 616, 616, 626, 626, 627, 627, 645, 645, 650, 650], "A": [99, 99, 117, 117, 134, 134, 168, 168, 180, 180, 194, 194, 209, 209, 230, 230, 256, 256, 259, 259, 294, 294, 312, 312, 326, 326, 334, 334, 336, 336, 379, 379, 382, 382, 387, 387, 411, 411, 414, 414, 426, 426, 428, 428, 465, 465, 468, 468, 498, 498, 524, 524, 535, 535, 539, 539, 545, 545, 548, 548, 562, 562, 565, 565, 574, 574, 578, 578, 578, 578, 586, 586, 590, 590, 609, 609, 620, 620, 634, 634, 650, 650, 652, 652]}, "dispersion_cm-1": {"(ζ, 0, 0)": {"ζ = 0": [0, 0, 0, 124, 124, 125, 126, 127, 142, 146, 148, 157, 162, 179, 196, 211, 211, 211, 223, 223, 227, 227, 233, 265, 272, 273, 284, 292, 298, 304, 304, 306, 312, 360, 362, 373, 404, 415, 419, 435, 446, 448, 453, 454, 465, 469, 474, 489, 511, 513, 514, 514, 523, 525, 525, 533, 551, 556, 561, 561, 567, 568, 574, 578, 578, 578, 581, 585, 594, 595, 596, 596, 596, 610, 614, 626, 630, 647, 650, 655, 657, 665, 671, 703], "ζ = 1/4*": [31, 44, 59, 97, 117, 126, 129, 132, 138, 140, 150, 156, 172, 178, 187, 191, 216, 223, 225, 228, 234, 238, 251, 264, 265, 271, 275, 283, 292, 298, 318, 321, 325, 356, 362, 367, 379, 407, 421, 438, 440, 446, 454, 457, 473, 476, 485, 489, 502, 509, 521, 523, 524, 526, 526, 532, 555, 555, 562, 563, 563, 569, 575, 577, 580, 580, 582, 588, 589, 589, 595, 598, 600, 609, 609, 615, 628, 633, 648, 657, 668, 670, 679, 700], "ζ = 1/2": [63, 63, 85, 85, 109, 109, 126, 126, 143, 143, 155, 155, 163, 163, 198, 198, 214, 214, 237, 237, 244, 244, 257, 257, 264, 264, 280, 280, 288, 288, 335, 335, 348, 348, 350, 350, 379, 379, 432, 432, 443, 443, 455, 455, 480, 480, 493, 493, 500, 500, 523, 523, 529, 529, 530, 530, 556, 556, 563, 563, 572, 572, 573, 573, 580, 580, 584, 584, 591, 591, 591, 591, 605, 605, 607, 607, 620, 620, 656, 656, 672, 672, 693, 693]}, "(ζ, ζ, 0)": {"ζ = 0": [0, 0, 0, 124, 124, 125, 126, 127, 142, 146, 148, 157, 162, 179, 196, 211, 211, 211, 223, 223, 227, 227, 233, 265, 272, 273, 284, 292, 298, 304, 304, 306, 312, 360, 362, 373, 404, 415, 419, 435, 446, 448, 453, 454, 465, 469, 474, 489, 511, 513, 514, 514, 523, 525, 525, 533, 551, 556, 561, 561, 567, 568, 574, 578, 578, 578, 581, 585, 594, 595, 596, 596, 596, 610, 614, 626, 630, 647, 650, 655, 657, 665, 671, 703], "ζ = 1/4*": [36, 44, 93, 103, 103, 104, 113, 122, 139, 144, 161, 162, 181, 183, 191, 204, 214, 222, 225, 225, 231, 239, 260, 261, 263, 268, 273, 286, 295, 309, 311, 326, 338, 349, 361, 362, 377, 402, 404, 425, 438, 449, 461, 464, 480, 483, 487, 491, 505, 507, 523, 524, 526, 527, 528, 531, 553, 556, 559, 561, 566, 571, 575, 577, 578, 578, 585, 586, 589, 590, 596, 596, 601, 605, 608, 615, 626, 632, 639, 643, 678, 681, 683, 701], "ζ = 1/2": [75, 75, 88, 88, 91, 91, 96, 96, 142, 142, 193, 193, 200, 200, 200, 200, 215, 215, 219, 219, 237, 237, 246, 246, 265, 265, 293, 293, 313, 313, 331, 331, 336, 336, 351, 351, 389, 389, 393, 393, 446, 446, 466, 466, 494, 494, 501, 501, 506, 506, 524, 524, 528, 528, 534, 534, 551, 551, 562, 562, 569, 569, 576, 576, 578, 578, 578, 578, 596, 596, 596, 596, 603, 603, 615, 615, 619, 619, 622, 622, 694, 694, 695, 695]}, "(0, 0, ζ)": {"ζ = 0": [0, 0, 0, 124, 124, 125, 126, 126, 127, 146, 148, 157, 157, 162, 196, 211, 211, 211, 223, 223, 227, 227, 233, 233, 265, 272, 284, 293, 298, 304, 304, 306, 306, 360, 362, 373, 404, 415, 415, 435, 446, 448, 453, 453, 465, 469, 469, 489, 511, 513, 514, 514, 523, 525, 525, 551, 551, 561, 561, 567, 568, 570, 574, 578, 578, 578, 578, 594, 595, 595, 596, 596, 596, 610, 614, 630, 630, 647, 655, 655, 657, 665, 671, 681], "ζ = 1/4*": [69, 69, 110, 110, 116, 125, 137, 139, 163, 163, 170, 170, 188, 190, 207, 207, 216, 244, 260, 269, 269, 272, 289, 289, 294, 301, 301, 306, 306, 308, 338, 343, 343, 343, 369, 390, 403, 405, 405, 422, 437, 447, 447, 448, 462, 462, 463, 485, 505, 509, 509, 515, 535, 536, 536, 548, 548, 548, 553, 556, 559, 567, 567, 572, 576, 576, 581, 581, 581, 587, 589, 594, 594, 595, 614, 627, 627, 640, 650, 650, 651, 658, 659, 661], "ζ = 1/2": [99, 99, 105, 105, 137, 137, 144, 144, 169, 169, 194, 194, 205, 205, 211, 211, 266, 266, 276, 276, 286, 286, 312, 312, 328, 328, 337, 337, 355, 355, 355, 355, 384, 384, 409, 409, 412, 412, 414, 414, 414, 414, 417, 417, 461, 461, 474, 474, 502, 502, 518, 518, 539, 539, 540, 540, 543, 543, 549, 549, 555, 555, 562, 562, 575, 575, 577, 577, 581, 581, 586, 586, 590, 590, 616, 616, 626, 626, 627, 627, 645, 645, 650, 650]}}, "density_of_states": {"bin_width_cm-1": 40, "percent_of_modes": [0, 1, 4, 5, 5, 6, 6, 6, 6, 5, 6, 5, 5, 11, 16, 7, 5, 1]}, "mean_frequency_cm-1": 413, "mean_frequency_by_element_cm-1": {"Li": 434, "Cu": 278, "O": 437}, "debye_temperature_of_the_mean_frequency_K": 792, "widest_gap_cm-1": 0, "zero_point_energy_meV_per_atom": 76.8, "vibrational_free_energy_meV_per_atom": {"50 K": 77, "100 K": 76, "200 K": 70, "298 K": 58, "600 K": -14, "1000 K": -163}, "vibrational_entropy_J_per_K_mol_atoms": {"50 K": 0.6, "100 K": 2.8, "200 K": 9.0, "298 K": 15.1, "600 K": 29.5, "1000 K": 41.6}, "isochoric_heat_capacity_J_per_K_mol_atoms": {"50 K": 1.6, "100 K": 5.3, "200 K": 13.0, "298 K": 17.8, "600 K": 22.7, "1000 K": 24.1}, "isochoric_specific_heat_at_298_K_J_per_g_K": 0.939, "mean_on_site_force_constant_N_per_m": {"Li": 87, "Cu": 425, "O": 206}, "rms_displacement_along_one_axis_at_298_K_Å": {"Li": 0.121, "Cu": 0.076, "O": 0.088}, "rms_displacement_along_one_axis_at_0_K_Å": {"Li": 0.084, "Cu": 0.039, "O": 0.056}, "rms_displacement_by_axis_at_298_K_Å": {"Li": {"c": 0.102, "perpendicular to c": 0.13}, "Cu": {"c": 0.081, "perpendicular to c": 0.074}, "O": {"c": 0.095, "perpendicular to c": 0.085}}}, "structure": {"cell": {"a": 8.658, "c": 3.563}, "sites": [["Li", "4f", 0.167, 0.167, 0], ["Li", "8i", 0.1404, 0.603, 0], ["Cu", "4f", 0.3867, 0.3867, 0], ["O", "4g", 0.3985, 0.6015, 0], ["O", "8i", 0.1776, 0.3877, 0]], "relaxed_in": "r²SCAN", "starting_structure": "a calculated one from the Materials Project"}, "ground_state": {"method": "r²SCAN", "program": "dft", "energy_above_hull_meV_per_atom": 0, "magnetic_order": "none"}, "notes_on_the_results": {"notes": ["The zone's boundary is listed only where a wave doubles the cell. The softest mode there has 44% of its kinetic energy on Cu, 40% on O and 16% on Li, and moves the atoms mostly along c.", "The spectrum has no gap wider than 6 cm⁻¹."]}, "run_times": {"this_property": ["r²SCAN single point (28 atoms, 96 k-points): 24 s on 4 vCPUs (AMD EPYC).", "r²SCAN single point, 61 runs: from 9 s (28 atoms, 96 k-points) to 56 s (56 atoms, 48 k-points) on 16 vCPUs, summing to 31 min.", "r²SCAN DFPT permittivity and Born charges with their ground state (28 atoms, 72 k-points, further k-points of its own for the field's response): 19 s on 16 vCPUs (AMD EPYC).", "phonopy, phonon spectrum and thermal properties from given force constants (28 atoms): 7 s on 4 vCPUs (AMD EPYC).", "phonopy, phonon density of states from given force constants (28 atoms): 4 s on 4 vCPUs (AMD EPYC).", "phonopy, phonon dispersion from given force constants (28 atoms): 2 s on 4 vCPUs (AMD EPYC).", "Together these used 8.4 vCPU-hours."]}}